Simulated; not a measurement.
{"formula": "Na3Cu(NO3)(P2O7)·3H2O", "space_group": "P2_1/m", "property": "infrared spectrum", "method": {"name": "r²SCAN, from the harmonic vibrations at Γ and the Born charges, with those charges from Berry phases, and with the electronic permittivity in HSE06", "program": "dft", "known_error": "In our tests of r²SCAN on 200 measured infrared and Raman lines of 41 crystals, half of the frequencies were within 1.6% and nine in ten within 7%, soft ones worst, but no intensity was compared with a measurement; none of those tests was on a magnet."}, "notes": ["In our tests HSE06's electronic permittivity was 5% below the measured one in MnO, and 7 to 25% below PBEsol+U's in four oxides.", "By symmetry, the optical modes are 44Ag + 31Bg, seen in Raman spectra alone; and 33Au + 45Bu, seen in infrared spectra alone.", "Only a few kinds of bond are examined in naming a mode's motion, so it may also stretch others.", "The lines are at their harmonic, transverse frequencies. Stability away from Γ wasn't calculated. Intensities are areas, averaged over directions and for a mole of the formula as it's written. A relative one has the largest as 100, and is null where symmetry forbids the line. Brackets give the direction of the field that is absorbed. Only the main shares of the kinetic energy are given.", "Harmonic stretches of bonds to H lie several per cent above the real ones.", "The remaining notes are on the crystal's structure and ground state.", "r²SCAN can choose the wrong magnetic order, or give one to a crystal that really has none."], "caution": "The crystal's structure or ground state is in some doubt; see the notes after the results.", "structure": {"cell": {"a": 7.224, "b": 8.22, "c": 9.879, "beta": 107.21}, "sites": [["Na", "2e", 0.3369, 0.25, 0.569], ["Na", "4f", 0.4696, 0.0359, 0.18], ["Cu", "2a", 0, 0, 0], ["P", "2e", 0.2314, 0.25, 0.8716], ["P", "2e", 0.8264, 0.25, 0.7531], ["N", "2e", 0.1204, 0.25, 0.2768], ["H", "2e", 0.5896, 0.25, 0.0017], ["H", "2e", 0.7677, 0.25, 0.1337], ["H", "4f", 0.1698, 0.5744, 0.6129], ["H", "4f", 0.3006, 0.6077, 0.519], ["O", "2e", 0.0172, 0.25, 0.15], ["O", "2e", 0.0417, 0.25, 0.7324], ["O", "2e", 0.041, 0.25, 0.3742], ["O", "2e", 0.3012, 0.25, 0.3071], ["O", "2e", 0.4055, 0.25, 0.8168], ["O", "2e", 0.6262, 0.25, 0.1048], ["O", "2e", 0.6816, 0.25, 0.6072], ["O", "4f", 0.1855, 0.5952, 0.1649], ["O", "4f", 0.2223, 0.0941, 0.9537], ["O", "4f", 0.2864, 0.5353, 0.5946]], "relaxed_in": "r²SCAN", "starting_structure": "a measured one from the Crystallography Open Database"}, "values": {"infrared_active_lines": 78, "strongest_line_cm-1": 3405, "its_intensity_km_per_mol": 2635, "total_intensity_km_per_mol": 16712, "highest_polar_longitudinal_frequency_cm-1": 3736, "lines": [{"frequency_cm-1": 36, "symmetry": "Au (∥ b)", "relative_intensity": 0, "raman_active": false, "kinetic_energy": "O 57%, Cu 28%"}, {"frequency_cm-1": 65, "symmetry": "Bg", "relative_intensity": null, "raman_active": true, "kinetic_energy": "O 82%"}, {"frequency_cm-1": 73, "symmetry": "Bg", "relative_intensity": null, "raman_active": true, "kinetic_energy": "O 52%, Na 43%"}, {"frequency_cm-1": 74, "symmetry": "Au (∥ b)", "relative_intensity": 0, "raman_active": false, "kinetic_energy": "O 54%, Na 33%"}, {"frequency_cm-1": 81, "symmetry": "Ag", "relative_intensity": null, "raman_active": true, "kinetic_energy": "O 58%, Na 19%, P 16%"}, {"frequency_cm-1": 88, "symmetry": "Ag", "relative_intensity": null, "raman_active": true, "kinetic_energy": "O 70%", "motion": "shifts NO₃ groups"}, {"frequency_cm-1": 91, "symmetry": "Bg", "relative_intensity": null, "raman_active": true, "kinetic_energy": "Na 68%, O 29%"}, {"frequency_cm-1": 91, "symmetry": "Au (∥ b)", "relative_intensity": 0, "raman_active": false, "kinetic_energy": "Na 48%, O 38%"}, {"frequency_cm-1": 93, "symmetry": "Bu (⊥ b)", "relative_intensity": 0, "raman_active": false, "kinetic_energy": "O 53%, Na 30%"}, {"frequency_cm-1": 101, "symmetry": "Bg", "relative_intensity": null, "raman_active": true, "kinetic_energy": "O 79%"}, {"frequency_cm-1": 102, "symmetry": "Au (∥ b)", "relative_intensity": 0, "raman_active": false, "kinetic_energy": "O 73%"}, {"frequency_cm-1": 105, "symmetry": "Bu (⊥ b)", "relative_intensity": 0, "raman_active": false, "kinetic_energy": "O 31%, Na 30%, Cu 30%"}, {"frequency_cm-1": 106, "symmetry": "Ag", "relative_intensity": null, "raman_active": true, "kinetic_energy": "O 66%", "motion": "shifts NO₃ groups"}, {"frequency_cm-1": 111, "symmetry": "Bu (⊥ b)", "relative_intensity": 2, "raman_active": false, "kinetic_energy": "O 55%, Na 26%", "motion": "shifts NO₃ groups"}, {"frequency_cm-1": 111, "symmetry": "Au (∥ b)", "relative_intensity": 2, "raman_active": false, "kinetic_energy": "O 64%, Na 17%"}, {"frequency_cm-1": 113, "symmetry": "Bg", "relative_intensity": null, "raman_active": true, "kinetic_energy": "O 70%, Na 18%"}, {"frequency_cm-1": 118, "symmetry": "Ag", "relative_intensity": null, "raman_active": true, "kinetic_energy": "O 52%, Na 42%"}, {"frequency_cm-1": 118, "symmetry": "Au (∥ b)", "relative_intensity": 1, "raman_active": false, "kinetic_energy": "O 39%, Na 28%, Cu 26%"}, {"frequency_cm-1": 124, "symmetry": "Bg", "relative_intensity": null, "raman_active": true, "kinetic_energy": "O 73%, Na 15%"}, {"frequency_cm-1": 127, "symmetry": "Bu (⊥ b)", "relative_intensity": 0, "raman_active": false, "kinetic_energy": "O 59%, Na 20%"}, {"frequency_cm-1": 128, "symmetry": "Au (∥ b)", "relative_intensity": 0, "raman_active": false, "kinetic_energy": "O 57%, Cu 20%, Na 19%"}, {"frequency_cm-1": 128, "symmetry": "Ag", "relative_intensity": null, "raman_active": true, "kinetic_energy": "O 47%, Na 45%"}, {"frequency_cm-1": 135, "symmetry": "Bu (⊥ b)", "relative_intensity": 0, "raman_active": false, "kinetic_energy": "O 42%, Na 33%, Cu 17%"}, {"frequency_cm-1": 136, "symmetry": "Ag", "relative_intensity": null, "raman_active": true, "kinetic_energy": "Na 83%"}, {"frequency_cm-1": 136, "symmetry": "Au (∥ b)", "relative_intensity": 0, "raman_active": false, "kinetic_energy": "O 69%, Na 20%"}, {"frequency_cm-1": 141, "symmetry": "Bg", "relative_intensity": null, "raman_active": true, "kinetic_energy": "O 71%, Na 24%"}, {"frequency_cm-1": 145, "symmetry": "Bg", "relative_intensity": null, "raman_active": true, "kinetic_energy": "O 78%"}, {"frequency_cm-1": 146, "symmetry": "Ag", "relative_intensity": null, "raman_active": true, "kinetic_energy": "O 87%"}, {"frequency_cm-1": 149, "symmetry": "Au (∥ b)", "relative_intensity": 0, "raman_active": false, "kinetic_energy": "O 62%, Na 16%"}, {"frequency_cm-1": 152, "symmetry": "Bu (⊥ b)", "relative_intensity": 2, "raman_active": false, "kinetic_energy": "Cu 51%, Na 26%, O 18%"}, {"frequency_cm-1": 157, "symmetry": "Ag", "relative_intensity": null, "raman_active": true, "kinetic_energy": "O 64%, Na 26%"}, {"frequency_cm-1": 160, "symmetry": "Bu (⊥ b)", "relative_intensity": 0, "raman_active": false, "kinetic_energy": "O 74%"}, {"frequency_cm-1": 162, "symmetry": "Bg", "relative_intensity": null, "raman_active": true, "kinetic_energy": "O 66%, Na 29%"}, {"frequency_cm-1": 169, "symmetry": "Bu (⊥ b)", "relative_intensity": 0, "raman_active": false, "kinetic_energy": "O 68%"}, {"frequency_cm-1": 170, "symmetry": "Au (∥ b)", "relative_intensity": 0, "raman_active": false, "kinetic_energy": "O 69%, Na 16%"}, {"frequency_cm-1": 173, "symmetry": "Au (∥ b)", "relative_intensity": 0, "raman_active": false, "kinetic_energy": "O 62%, Na 18%"}, {"frequency_cm-1": 176, "symmetry": "Bg", "relative_intensity": null, "raman_active": true, "kinetic_energy": "O 85%", "motion": "turns NO₃ groups"}, {"frequency_cm-1": 176, "symmetry": "Bu (⊥ b)", "relative_intensity": 1, "raman_active": false, "kinetic_energy": "O 55%, Na 40%"}, {"frequency_cm-1": 178, "symmetry": "Ag", "relative_intensity": null, "raman_active": true, "kinetic_energy": "O 57%, Na 20%, P 19%"}, {"frequency_cm-1": 192, "symmetry": "Bg", "relative_intensity": null, "raman_active": true, "kinetic_energy": "O 82%"}, {"frequency_cm-1": 195, "symmetry": "Ag", "relative_intensity": null, "raman_active": true, "kinetic_energy": "O 70%"}, {"frequency_cm-1": 195, "symmetry": "Bu (⊥ b)", "relative_intensity": 0, "raman_active": false, "kinetic_energy": "O 52%, Na 26%"}, {"frequency_cm-1": 203, "symmetry": "Bu (⊥ b)", "relative_intensity": 4, "raman_active": false, "kinetic_energy": "O 57%, Na 33%"}, {"frequency_cm-1": 203, "symmetry": "Ag", "relative_intensity": null, "raman_active": true, "kinetic_energy": "O 68%"}, {"frequency_cm-1": 206, "symmetry": "Au (∥ b)", "relative_intensity": 1, "raman_active": false, "kinetic_energy": "O 81%"}, {"frequency_cm-1": 210, "symmetry": "Bg", "relative_intensity": null, "raman_active": true, "kinetic_energy": "O 57%, Na 35%"}, {"frequency_cm-1": 212, "symmetry": "Au (∥ b)", "relative_intensity": 0, "raman_active": false, "kinetic_energy": "Na 49%, O 47%"}, {"frequency_cm-1": 214, "symmetry": "Bg", "relative_intensity": null, "raman_active": true, "kinetic_energy": "O 54%, Na 41%"}, {"frequency_cm-1": 215, "symmetry": "Ag", "relative_intensity": null, "raman_active": true, "kinetic_energy": "Na 46%, O 44%"}, {"frequency_cm-1": 222, "symmetry": "Bu (⊥ b)", "relative_intensity": 0, "raman_active": false, "kinetic_energy": "O 60%, Na 26%"}, {"frequency_cm-1": 225, "symmetry": "Au (∥ b)", "relative_intensity": 1, "raman_active": false, "kinetic_energy": "O 64%, Cu 27%"}, {"frequency_cm-1": 233, "symmetry": "Bu (⊥ b)", "relative_intensity": 1, "raman_active": false, "kinetic_energy": "Na 73%, O 19%"}, {"frequency_cm-1": 234, "symmetry": "Ag", "relative_intensity": null, "raman_active": true, "kinetic_energy": "Na 57%, O 34%"}, {"frequency_cm-1": 237, "symmetry": "Ag", "relative_intensity": null, "raman_active": true, "kinetic_energy": "Na 52%, O 41%"}, {"frequency_cm-1": 252, "symmetry": "Bu (⊥ b)", "relative_intensity": 3, "raman_active": false, "kinetic_energy": "O 48%, Na 22%, Cu 21%"}, {"frequency_cm-1": 258, "symmetry": "Bu (⊥ b)", "relative_intensity": 3, "raman_active": false, "kinetic_energy": "O 54%, Na 23%"}, {"frequency_cm-1": 258, "symmetry": "Au (∥ b)", "relative_intensity": 0, "raman_active": false, "kinetic_energy": "O 44%, Na 36%, Cu 16%"}, {"frequency_cm-1": 261, "symmetry": "Bg", "relative_intensity": null, "raman_active": true, "kinetic_energy": "O 68%, Na 29%"}, {"frequency_cm-1": 267, "symmetry": "Au (∥ b)", "relative_intensity": 5, "raman_active": false, "kinetic_energy": "O 55%, Na 21%, Cu 18%"}, {"frequency_cm-1": 268, "symmetry": "Ag", "relative_intensity": null, "raman_active": true, "kinetic_energy": "O 72%"}, {"frequency_cm-1": 274, "symmetry": "Bg", "relative_intensity": null, "raman_active": true, "kinetic_energy": "O 67%, Na 31%"}, {"frequency_cm-1": 282, "symmetry": "Au (∥ b)", "relative_intensity": 0, "raman_active": false, "kinetic_energy": "O 50%, Na 30%, Cu 17%"}, {"frequency_cm-1": 301, "symmetry": "Bg", "relative_intensity": null, "raman_active": true, "kinetic_energy": "O 73%, Na 17%"}, {"frequency_cm-1": 304, "symmetry": "Bu (⊥ b)", "relative_intensity": 2, "raman_active": false, "kinetic_energy": "O 54%, Cu 17%"}, {"frequency_cm-1": 306, "symmetry": "Ag", "relative_intensity": null, "raman_active": true, "kinetic_energy": "O 71%, Na 22%", "motion": "shifts H₂O groups"}, {"frequency_cm-1": 306, "symmetry": "Au (∥ b)", "relative_intensity": 4, "raman_active": false, "kinetic_energy": "O 72%, Cu 18%"}, {"frequency_cm-1": 324, "symmetry": "Bu (⊥ b)", "relative_intensity": 0, "raman_active": false, "kinetic_energy": "O 57%"}, {"frequency_cm-1": 325, "symmetry": "Ag", "relative_intensity": null, "raman_active": true, "kinetic_energy": "O 88%", "motion": "bends P₂O₇ groups"}, {"frequency_cm-1": 336, "symmetry": "Bu (⊥ b)", "relative_intensity": 5, "raman_active": false, "kinetic_energy": "O 83%", "motion": "bends P₂O₇ groups"}, {"frequency_cm-1": 339, "symmetry": "Ag", "relative_intensity": null, "raman_active": true, "kinetic_energy": "O 90%", "motion": "bends P₂O₇ groups"}, {"frequency_cm-1": 358, "symmetry": "Bg", "relative_intensity": null, "raman_active": true, "kinetic_energy": "O 86%", "motion": "bends P₂O₇ groups"}, {"frequency_cm-1": 361, "symmetry": "Bu (⊥ b)", "relative_intensity": 0, "raman_active": false, "kinetic_energy": "O 74%, Cu 18%", "motion": "bends P₂O₇ groups"}, {"frequency_cm-1": 378, "symmetry": "Ag", "relative_intensity": null, "raman_active": true, "kinetic_energy": "O 74%, P 21%", "motion": "bends P₂O₇ groups"}, {"frequency_cm-1": 389, "symmetry": "Bu (⊥ b)", "relative_intensity": 3, "raman_active": false, "kinetic_energy": "O 60%, P 20%, Cu 18%", "motion": "bends P₂O₇ groups"}, {"frequency_cm-1": 406, "symmetry": "Au (∥ b)", "relative_intensity": 0, "raman_active": false, "kinetic_energy": "O 68%", "motion": "bends P₂O₇ groups"}, {"frequency_cm-1": 414, "symmetry": "Au (∥ b)", "relative_intensity": 7, "raman_active": false, "kinetic_energy": "H 83%", "motion": "turns H₂O groups"}, {"frequency_cm-1": 446, "symmetry": "Ag", "relative_intensity": null, "raman_active": true, "kinetic_energy": "O 84%", "motion": "bends P₂O₇ groups"}, {"frequency_cm-1": 455, "symmetry": "Bu (⊥ b)", "relative_intensity": 2, "raman_active": false, "kinetic_energy": "O 81%", "motion": "bends P₂O₇ groups"}, {"frequency_cm-1": 476, "symmetry": "Bu (⊥ b)", "relative_intensity": 13, "raman_active": false, "kinetic_energy": "H 70%, O 17%", "motion": "turns H₂O groups"}, {"frequency_cm-1": 482, "symmetry": "Ag", "relative_intensity": null, "raman_active": true, "kinetic_energy": "O 63%, P 33%", "motion": "bends P₂O₇ groups"}, {"frequency_cm-1": 486, "symmetry": "Bu (⊥ b)", "relative_intensity": 1, "raman_active": false, "kinetic_energy": "O 56%, P 23%, H 20%", "motion": "bends P₂O₇ groups"}, {"frequency_cm-1": 492, "symmetry": "Bg", "relative_intensity": null, "raman_active": true, "kinetic_energy": "H 82%, O 17%", "motion": "turns H₂O groups"}, {"frequency_cm-1": 510, "symmetry": "Au (∥ b)", "relative_intensity": 0, "raman_active": false, "kinetic_energy": "O 96%", "motion": "bends P₂O₇ groups"}, {"frequency_cm-1": 513, "symmetry": "Bg", "relative_intensity": null, "raman_active": true, "kinetic_energy": "O 83%", "motion": "bends P₂O₇ groups"}, {"frequency_cm-1": 514, "symmetry": "Ag", "relative_intensity": null, "raman_active": true, "kinetic_energy": "H 52%, O 36%"}, {"frequency_cm-1": 531, "symmetry": "Bg", "relative_intensity": null, "raman_active": true, "kinetic_energy": "O 66%, P 18%, H 16%", "motion": "bends P₂O₇ groups"}, {"frequency_cm-1": 532, "symmetry": "Au (∥ b)", "relative_intensity": 0, "raman_active": false, "kinetic_energy": "H 91%", "motion": "turns H₂O groups"}, {"frequency_cm-1": 547, "symmetry": "Bu (⊥ b)", "relative_intensity": 9, "raman_active": false, "kinetic_energy": "H 53%, O 35%", "motion": "turns H₂O groups"}, {"frequency_cm-1": 551, "symmetry": "Ag", "relative_intensity": null, "raman_active": true, "kinetic_energy": "H 61%, O 27%", "motion": "turns H₂O groups"}, {"frequency_cm-1": 567, "symmetry": "Au (∥ b)", "relative_intensity": 0, "raman_active": false, "kinetic_energy": "O 62%, P 22%", "motion": "bends P₂O₇ groups"}, {"frequency_cm-1": 569, "symmetry": "Bg", "relative_intensity": null, "raman_active": true, "kinetic_energy": "H 66%, O 26%", "motion": "turns H₂O groups"}, {"frequency_cm-1": 574, "symmetry": "Bu (⊥ b)", "relative_intensity": 19, "raman_active": false, "kinetic_energy": "H 52%, O 32%"}, {"frequency_cm-1": 579, "symmetry": "Au (∥ b)", "relative_intensity": 2, "raman_active": false, "kinetic_energy": "O 64%, P 23%", "motion": "bends P₂O₇ groups"}, {"frequency_cm-1": 579, "symmetry": "Bg", "relative_intensity": null, "raman_active": true, "kinetic_energy": "O 54%, H 26%, P 20%", "motion": "bends P₂O₇ groups"}, {"frequency_cm-1": 596, "symmetry": "Ag", "relative_intensity": null, "raman_active": true, "kinetic_energy": "H 72%, O 22%", "motion": "turns H₂O groups"}, {"frequency_cm-1": 623, "symmetry": "Bu (⊥ b)", "relative_intensity": 0, "raman_active": false, "kinetic_energy": "O 56%, H 31%", "motion": "bends P₂O₇ groups"}, {"frequency_cm-1": 627, "symmetry": "Ag", "relative_intensity": null, "raman_active": true, "kinetic_energy": "O 51%, H 39%", "motion": "bends P₂O₇ groups"}, {"frequency_cm-1": 644, "symmetry": "Bu (⊥ b)", "relative_intensity": 3, "raman_active": false, "kinetic_energy": "O 51%, H 41%"}, {"frequency_cm-1": 645, "symmetry": "Ag", "relative_intensity": null, "raman_active": true, "kinetic_energy": "H 48%, O 45%"}, {"frequency_cm-1": 674, "symmetry": "Au (∥ b)", "relative_intensity": 1, "raman_active": false, "kinetic_energy": "H 90%", "motion": "turns H₂O groups"}, {"frequency_cm-1": 680, "symmetry": "Bg", "relative_intensity": null, "raman_active": true, "kinetic_energy": "H 96%", "motion": "turns H₂O groups"}, {"frequency_cm-1": 718, "symmetry": "Au (∥ b)", "relative_intensity": 10, "raman_active": false, "kinetic_energy": "H 92%", "motion": "turns H₂O groups"}, {"frequency_cm-1": 726, "symmetry": "Bu (⊥ b)", "relative_intensity": 0, "raman_active": false, "kinetic_energy": "O 92%", "motion": "bends NO₃ groups"}, {"frequency_cm-1": 726, "symmetry": "Ag", "relative_intensity": null, "raman_active": true, "kinetic_energy": "O 92%", "motion": "bends NO₃ groups"}, {"frequency_cm-1": 731, "symmetry": "Bg", "relative_intensity": null, "raman_active": true, "kinetic_energy": "H 88%", "motion": "turns H₂O groups"}, {"frequency_cm-1": 734, "symmetry": "Ag", "relative_intensity": null, "raman_active": true, "kinetic_energy": "O 90%", "motion": "bends NO₃ groups"}, {"frequency_cm-1": 735, "symmetry": "Bu (⊥ b)", "relative_intensity": 0, "raman_active": false, "kinetic_energy": "O 90%", "motion": "bends NO₃ groups"}, {"frequency_cm-1": 750, "symmetry": "Au (∥ b)", "relative_intensity": 7, "raman_active": false, "kinetic_energy": "H 92%", "motion": "turns H₂O groups"}, {"frequency_cm-1": 752, "symmetry": "Bg", "relative_intensity": null, "raman_active": true, "kinetic_energy": "H 90%", "motion": "turns H₂O groups"}, {"frequency_cm-1": 760, "symmetry": "Bu (⊥ b)", "relative_intensity": 7, "raman_active": false, "kinetic_energy": "O 53%, P 42%", "motion": "stretches P–O symmetrically"}, {"frequency_cm-1": 767, "symmetry": "Ag", "relative_intensity": null, "raman_active": true, "kinetic_energy": "O 55%, P 41%", "motion": "stretches P–O symmetrically"}, {"frequency_cm-1": 817, "symmetry": "Au (∥ b)", "relative_intensity": 0, "raman_active": false, "kinetic_energy": "N 76%, O 23%", "motion": "bends NO₃ groups"}, {"frequency_cm-1": 818, "symmetry": "Bg", "relative_intensity": null, "raman_active": true, "kinetic_energy": "N 75%, O 23%", "motion": "bends NO₃ groups"}, {"frequency_cm-1": 842, "symmetry": "Ag", "relative_intensity": null, "raman_active": true, "kinetic_energy": "H 93%", "motion": "turns H₂O groups"}, {"frequency_cm-1": 853, "symmetry": "Bu (⊥ b)", "relative_intensity": 11, "raman_active": false, "kinetic_energy": "H 93%", "motion": "turns H₂O groups"}, {"frequency_cm-1": 861, "symmetry": "Ag", "relative_intensity": null, "raman_active": true, "kinetic_energy": "O 78%, P 20%", "motion": "stretches P–O antisymmetrically"}, {"frequency_cm-1": 868, "symmetry": "Bu (⊥ b)", "relative_intensity": 16, "raman_active": false, "kinetic_energy": "O 79%, P 19%", "motion": "stretches P–O antisymmetrically"}, {"frequency_cm-1": 973, "symmetry": "Ag", "relative_intensity": null, "raman_active": true, "kinetic_energy": "O 97%", "motion": "stretches P–O symmetrically"}, {"frequency_cm-1": 990, "symmetry": "Bu (⊥ b)", "relative_intensity": 1, "raman_active": false, "kinetic_energy": "O 97%", "motion": "stretches P–O symmetrically"}, {"frequency_cm-1": 1034, "symmetry": "Bu (⊥ b)", "relative_intensity": 11, "raman_active": false, "kinetic_energy": "O 79%, P 19%", "motion": "stretches P–O symmetrically"}, {"frequency_cm-1": 1048, "symmetry": "Ag", "relative_intensity": null, "raman_active": true, "kinetic_energy": "O 80%, P 19%", "motion": "stretches P–O symmetrically"}, {"frequency_cm-1": 1058, "symmetry": "Bg", "relative_intensity": null, "raman_active": true, "kinetic_energy": "O 57%, P 43%", "motion": "stretches P–O antisymmetrically"}, {"frequency_cm-1": 1064, "symmetry": "Au (∥ b)", "relative_intensity": 63, "raman_active": false, "kinetic_energy": "O 57%, P 42%", "motion": "stretches P–O antisymmetrically"}, {"frequency_cm-1": 1071, "symmetry": "Ag", "relative_intensity": null, "raman_active": true, "kinetic_energy": "O 100%", "motion": "stretches N–O symmetrically"}, {"frequency_cm-1": 1071, "symmetry": "Bu (⊥ b)", "relative_intensity": 0, "raman_active": false, "kinetic_energy": "O 100%", "motion": "stretches N–O symmetrically"}, {"frequency_cm-1": 1091, "symmetry": "Au (∥ b)", "relative_intensity": 9, "raman_active": false, "kinetic_energy": "O 60%, P 40%", "motion": "stretches P–O antisymmetrically"}, {"frequency_cm-1": 1127, "symmetry": "Ag", "relative_intensity": null, "raman_active": true, "kinetic_energy": "O 56%, P 43%", "motion": "stretches P–O antisymmetrically"}, {"frequency_cm-1": 1134, "symmetry": "Bu (⊥ b)", "relative_intensity": 41, "raman_active": false, "kinetic_energy": "O 55%, P 44%", "motion": "stretches P–O antisymmetrically"}, {"frequency_cm-1": 1147, "symmetry": "Bu (⊥ b)", "relative_intensity": 30, "raman_active": false, "kinetic_energy": "O 55%, P 44%", "motion": "stretches P–O antisymmetrically"}, {"frequency_cm-1": 1162, "symmetry": "Bg", "relative_intensity": null, "raman_active": true, "kinetic_energy": "O 59%, P 40%", "motion": "stretches P–O antisymmetrically"}, {"frequency_cm-1": 1162, "symmetry": "Ag", "relative_intensity": null, "raman_active": true, "kinetic_energy": "O 54%, P 44%", "motion": "stretches P–O antisymmetrically"}, {"frequency_cm-1": 1370, "symmetry": "Bu (⊥ b)", "relative_intensity": 38, "raman_active": false, "kinetic_energy": "N 71%, O 28%", "motion": "stretches N–O antisymmetrically"}, {"frequency_cm-1": 1392, "symmetry": "Ag", "relative_intensity": null, "raman_active": true, "kinetic_energy": "N 69%, O 29%", "motion": "stretches N–O antisymmetrically"}, {"frequency_cm-1": 1409, "symmetry": "Bu (⊥ b)", "relative_intensity": 29, "raman_active": false, "kinetic_energy": "N 71%, O 28%", "motion": "stretches N–O antisymmetrically"}, {"frequency_cm-1": 1413, "symmetry": "Ag", "relative_intensity": null, "raman_active": true, "kinetic_energy": "N 71%, O 29%", "motion": "stretches N–O antisymmetrically"}, {"frequency_cm-1": 1667, "symmetry": "Au (∥ b)", "relative_intensity": 6, "raman_active": false, "kinetic_energy": "H 93%", "motion": "bends H₂O groups"}, {"frequency_cm-1": 1671, "symmetry": "Bg", "relative_intensity": null, "raman_active": true, "kinetic_energy": "H 93%", "motion": "bends H₂O groups"}, {"frequency_cm-1": 1682, "symmetry": "Bu (⊥ b)", "relative_intensity": 11, "raman_active": false, "kinetic_energy": "H 93%", "motion": "bends H₂O groups"}, {"frequency_cm-1": 1683, "symmetry": "Ag", "relative_intensity": null, "raman_active": true, "kinetic_energy": "H 93%", "motion": "bends H₂O groups"}, {"frequency_cm-1": 1705, "symmetry": "Ag", "relative_intensity": null, "raman_active": true, "kinetic_energy": "H 93%", "motion": "bends H₂O groups"}, {"frequency_cm-1": 1706, "symmetry": "Bu (⊥ b)", "relative_intensity": 5, "raman_active": false, "kinetic_energy": "H 93%", "motion": "bends H₂O groups"}, {"frequency_cm-1": 3340, "symmetry": "Au (∥ b)", "relative_intensity": 35, "raman_active": false, "kinetic_energy": "H 94%", "motion": "stretches O–H"}, {"frequency_cm-1": 3344, "symmetry": "Bg", "relative_intensity": null, "raman_active": true, "kinetic_energy": "H 94%", "motion": "stretches O–H"}, {"frequency_cm-1": 3395, "symmetry": "Ag", "relative_intensity": null, "raman_active": true, "kinetic_energy": "H 94%", "motion": "stretches O–H"}, {"frequency_cm-1": 3405, "symmetry": "Bu (⊥ b)", "relative_intensity": 100, "raman_active": false, "kinetic_energy": "H 94%", "motion": "stretches O–H"}, {"frequency_cm-1": 3495, "symmetry": "Bu (⊥ b)", "relative_intensity": 36, "raman_active": false, "kinetic_energy": "H 95%", "motion": "stretches O–H"}, {"frequency_cm-1": 3497, "symmetry": "Ag", "relative_intensity": null, "raman_active": true, "kinetic_energy": "H 95%", "motion": "stretches O–H"}, {"frequency_cm-1": 3568, "symmetry": "Ag", "relative_intensity": null, "raman_active": true, "kinetic_energy": "H 94%", "motion": "stretches O–H"}, {"frequency_cm-1": 3573, "symmetry": "Bu (⊥ b)", "relative_intensity": 25, "raman_active": false, "kinetic_energy": "H 94%", "motion": "stretches O–H"}, {"frequency_cm-1": 3713, "symmetry": "Bg", "relative_intensity": null, "raman_active": true, "kinetic_energy": "H 94%", "motion": "stretches O–H"}, {"frequency_cm-1": 3716, "symmetry": "Au (∥ b)", "relative_intensity": 2, "raman_active": false, "kinetic_energy": "H 94%", "motion": "stretches O–H"}, {"frequency_cm-1": 3722, "symmetry": "Ag", "relative_intensity": null, "raman_active": true, "kinetic_energy": "H 94%", "motion": "stretches O–H"}, {"frequency_cm-1": 3727, "symmetry": "Bu (⊥ b)", "relative_intensity": 32, "raman_active": false, "kinetic_energy": "H 94%", "motion": "stretches O–H"}]}, "ground_state": {"method": "r²SCAN", "program": "dft", "energy_above_hull_meV_per_atom": 0, "magnetic_order": "antiferromagnetic"}, "notes_on_the_results": {"notes": ["The Born charges, as means over directions and each element's atoms, are 1.12 for Na, 1.79 for Cu, 3.33 for P, 1.88 for N, 0.56 for H and −1.31 for O. A line's dipole needn't follow from the mean Born charges, since their principal values run from 1.23 to 2.54 for Cu, from 0.02 to 3.10 for N, from 0.27 to 1.35 for H and from −2.70 to −0.37 for O.", "The remaining notes are on the crystal's structure and ground state.", "Without a U, the gap in r²SCAN of a compound with moments on an open d shell can be several times too narrow."]}, "run_times": {"this_property": ["r²SCAN finite-difference Γ-point phonons with their ground state (52 atoms, 30 k-points, spin-polarised): 35 min on 16 vCPUs (AMD EPYC).", "r²SCAN single point with Berry-phase polarisation, 92 runs (52 atoms, 48 k-points, spin-polarised): 16 s to 3.6 min each on 16 vCPUs, summing to 76 min.", "HSE06 single point (52 atoms, 12 k-points, spin-polarised): 40 s on 16 vCPUs (AMD EPYC).", "HSE06 DFPT permittivity and Born charges with their ground state (52 atoms, 12 k-points, further k-points of its own for the field's response, spin-polarised): 7.6 min on 32 vCPUs (AMD EPYC).", "Together these used 34 vCPU-hours."]}}